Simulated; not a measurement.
{"formula": "PbSe", "space_group": "Fm-3m", "property": "point defect", "of": {"defect": "Pb on Se's site"}, "method": {"name": "r²SCAN+rVV10 supercell at one k-point, searched from several starting structures in PBEsol, corrected for its size, and set against HSE06's band edges, with the energies of the states that are stable or nearly so from a larger supercell of 128 atoms", "program": "VASP 6.6.1, with our DFT code for the band edges and the permittivity, and pydefect 0.10.1 for the correction", "known_error": "This sort of defect wasn't checked systematically, but donors' levels deeper than 0.1 eV were 0.4 eV from measured ones on average, and anion vacancies' 0.6 eV; formation energies were 0.5 eV off for Schottky and Frenkel pairs, nearly all in halides, and a like calculation of neutral oxygen vacancies was 0.8 eV off; those tests had no larger supercell."}, "notes": ["Charges from +4 to −2 were calculated, in a supercell of 54 atoms whose images lie 13.0 Å apart. There, at one mean-value k-point, away from Γ, VASP relaxed 24 defect structures with PBEsol, and then, with r²SCAN+rVV10, the best at each charge that the defect held. A relaxation stops, often at its first step in the second functional, once it is predicted to gain under 4 meV more in the first or 8 meV in the second, and that gain is counted. One that runs out of steps may have up to 50 meV left. The size correction (after Kumagai and Oba) uses a static permittivity of over 200.", "The remaining notes are on the crystal's structure and ground state.", "Without spin–orbit coupling, the gap in r²SCAN+rVV10 of a compound of Pb, Bi or Po can be far wider than the real one, as it is in PbTe and Bi₂Te₃.", "With spin–orbit coupling a gap in r²SCAN+rVV10 is usually too narrow, so it needn't be nearer the real one than the gap without."], "caution": "Some of these results are doubtful; see the notes after them.", "structure": {"cell": {"a": 6.14}, "sites": [["Pb", "4a", 0, 0, 0], ["Se", "4b", 0.5, 0.5, 0.5]], "relaxed_in": "r²SCAN+rVV10", "starting_structure": "a measured one from the Crystallography Open Database"}, "values": {"host_band_gap_eV": 0.72, "stable_charges": [4, 0, -1, -2], "further_charges_may_be_stable": true, "transition_levels": [{"charges": "+4/0", "above_valence_band_eV": 0.28, "below_conduction_band_eV": 0.44}, {"charges": "0/-1", "above_valence_band_eV": 0.41, "below_conduction_band_eV": 0.31}, {"charges": "-1/-2", "above_valence_band_eV": 0.42, "below_conduction_band_eV": 0.3}], "formation_energy_with_fermi_level_at_valence_band_top_eV": {"+4": 0.75, "+3": 1.38, "+2": 1.73, "+1": 1.62, "0": 1.86, "-1": 2.27, "-2": 2.69}, "formation_energy_with_fermi_level_in_mid_gap_eV": 1.86, "growth_for_these_energies": {"favours_the_defect": "most", "chemical_potentials_from_elements_at_0_K_eV": {"Pb": 0.0, "Se": -1.34}, "in_equilibrium_with": ["elemental Pb"]}, "opposite_growth": {"chemical_potentials_from_elements_at_0_K_eV": {"Pb": -1.34, "Se": 0.0}, "in_equilibrium_with": ["elemental Se"], "adds_to_formation_energy_eV": 2.68}, "unpaired_electrons": {"+4": 0, "0": 2, "-1": 1, "-2": 0}, "capture_of_a_carrier": {"charge_before": -1, "captures": "hole", "zero_phonon_line_eV": 0.41, "relaxation_energy_eV": 0.33, "mean_phonon_energy_meV": 12, "huang_rhys_factor": 27.8, "classical_barrier_to_nonradiative_capture_eV": 0.0, "emission_peak_if_radiative_eV": null, "emission_width_at_300_K_eV": null}}, "ground_state": {"method": "r²SCAN+rVV10", "program": "our DFT code", "energy_above_hull_meV_per_atom": 0, "magnetic_order": "none"}, "notes_on_the_results": {"notes": ["Aligned by the mean electrostatic potential, HSE06's valence-band top lies 0.11 eV below r²SCAN+rVV10's, and its conduction-band bottom 0.04 eV above r²SCAN+rVV10's, whose gap is 0.57 eV with the supercell's settings. Spin–orbit coupling is left out, and may narrow that gap by up to about 1 eV. Unless it is said below, a deep level stays put while those edges move, so its depth changes by that edge's shift.", "With r²SCAN+rVV10, VASP also relaxed the states that are stable or nearly so in a larger supercell, of 128 atoms whose images lie 17.4 Å apart, and corrected them likewise. That changed their energies by −0.03 eV at +4, +0.17 eV at +3, +0.37 eV at +2, +0.18 eV at +1, +0.13 eV at 0, +0.05 eV at −1 and −0.02 eV at −2. The results include those changes, while the structures, the relaxation that follows a capture and any other state's energy are the first cell's. Counting from the valence-band top, the first cell alone gave (+4/+1) at 0.22 eV; (+1/0) at 0.29 eV; (0/−1) at 0.49 eV; (−1/−2) at 0.49 eV. A still larger cell might move the formation energy by up to as much again, either way.", "The level (+4/0) takes more than one electron at once (negative U), and there the charge +3 lies 0.35 eV higher, +2 lies 0.43 eV higher and +1 lies 0.03 eV higher.", "At a charge of −2, it has 6 Pb at 3.01 Å, where Se had 6 Pb at 3.07 Å. At a charge of −1, with one unpaired electron, it has 6 Pb at 3.04 to 3.08 Å, where Se had 6 Pb at 3.07 Å. At a charge of 0, with two unpaired electrons and 34% of the atoms' spin on one Pb, it has 6 Pb at 3.13 to 3.19 Å, where Se had 6 Pb at 3.07 Å. At a charge of +4, it has 3 Se at 2.83 to 2.91 Å and 3 Pb at 3.07 to 3.17 Å, where Se had 6 Pb at 3.07 Å, and lies 1.9 Å off the site.", "At a charge of +2 it or the atoms near it can rearrange, but the best such structure that was found misses being stable by 0.43 eV where it comes nearest: it has 1 Se at 2.94 Å and 4 Pb at 3.00 to 3.48 Å, where Se had 6 Pb at 3.07 Å, and lies 0.9 Å off the site.", "At a charge of −1 the defect can capture a hole from the valence-band top, which frees 0.41 eV. The atoms then move, by 5.2 amu^½ Å in mass-weighted distance, and give 0.33 eV to phonons, so the emission peaks at 0.08 eV. Of that relaxation, 0.09 eV is the correction for the cell's size, mostly for the ions' polarisation beyond it. The motion and its forces are only those within the cell. By the forces that set off that motion, the phonons' mean energy is 12 meV, and so the Huang–Rhys factor is 28. That makes the band 0.15 eV wide at half its height in the cold, and 0.31 eV at 300 K. The two states' parabolas cross 0.00 eV up, which is the classical barrier to capture without light. Any error in HSE06's gap passes into these energies. Stiff modes rule the phonons' mean energy, so the Huang–Rhys factor is a lower bound. By these energies so much of what the capture frees goes to phonons that it would hardly give light, so its peak and width are only for information. In our tests in GaN, this method's emission peaks were 0.15 to 0.9 eV too low.", "That near the valence-band top, and at so high a charge, (+4/0) may not lie in the gap at all, given the error of the correction for the cell's size. Not every starting structure settled in the search for a distortion that traps a hole at a charge of −2, so a lower state at a charge of −1 may have been missed.", "The charge −1 is stable by only 0.01 eV, which is within this method's error, so it may not be stable at all. No charge more positive than +4 was calculated, though it may reach one, so a level may be missing, and the formation energy too high. Each charge's spin was chosen in PBEsol, at a k-point that splits degenerate levels, so a higher one may be the true one. Only the nearest neighbours are listed, so longer bonds may be left out.", "The remaining notes are on the crystal's structure and ground state.", "An estimate puts this formula's other structure higher. It rests on a stored DFT result in our DFT code's r²SCAN+rVV10."]}, "run_times": {"this_property": ["Our DFT code, r²SCAN single point, 2 runs (2 atoms): 3 s (6×6×6 k-mesh) and 5 s (9×9×9 k-mesh) on 4 vCPUs.", "Our DFT code, r²SCAN single point with band energies, 3 runs (2 atoms, 7×7×7 k-mesh): from 3 s (bands at 3 k-points) to 5 s (bands at 4 k-points) on 4 vCPUs, summing to 13 s.", "Our DFT code, HSE06 single point (2 atoms, 6×6×6 k-mesh): 5 s on 16 vCPUs (AMD EPYC).", "Our DFT code, r²SCAN DFPT Γ-point phonons, permittivity and Born charges with their ground state (2 atoms, 9×9×9 k-mesh, 9×9×9 k-mesh for the density and further k-points of its own for the field's response): 30 s on 4 vCPUs (Intel Xeon).", "Our DFT code, r²SCAN DFPT Γ-point phonons with their ground state (2 atoms, 14×14×14 k-mesh): 6 s on 16 vCPUs (AMD EPYC).", "pydefect, finite-size charge corrections, 32 runs: 1 to 3 s each on 4 vCPUs, summing to 69 s.", "Its runs, timed or not, include those on the perfect crystal, and any on an element, but not those behind its hull of competing phases."]}}